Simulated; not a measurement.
{"formula": "SrCaSn2O6", "space_group": "Pmn2_1", "property": "electronic permittivity and Born charges", "method": {"name": "HSE06 perturbation theory, with the ions held, on the structure from r²SCAN", "program": "dft", "known_error": "In our tests of HSE06 on 19 crystals without moments, the electronic permittivity was typically 2% from the measured one, and at worst 35% too low."}, "notes": ["The indices and the reflectance, at normal incidence, hold well below the gap and above the vibrations, and the polarisability is by Clausius and Mossotti's relation. A single permittivity is a mean over directions, and the single index and the reflectance follow from the mean electronic permittivity. The principal indices are listed lowest first, and the birefringence is their spread.", "Tensors have x along a and y in the plane of a and b, and a Born tensor is that of the atom at its site's listed position, with a row for each direction of the field. An element's sites are numbered in the structure's order.", "The structure's stability wasn't tested in HSE06.", "The values leave out spin–orbit coupling.", "The remaining notes are on the crystal's structure and ground state.", "The gap in r²SCAN is typically 20 to 30% too narrow, by our tests."], "values": {"electronic_permittivity": 3.79, "refractive_index": 1.95, "principal_refractive_indices": [1.942, 1.947, 1.948], "birefringence": 0.006, "reflectance_below_the_gap": 0.103, "electronic_polarisability_Å3_per_formula_unit": 14.8, "electronic_permittivity_tensor": [[3.77, 0, 0], [0, 3.79, 0], [0, 0, 3.8]], "born_charges_e": [{"site": "Sr", "mean": 2.48, "tensor": [[2.44, 0, 0], [0, 2.46, 0.14], [0, 0.11, 2.56]]}, {"site": "Ca", "mean": 2.43, "tensor": [[2.4, 0, 0], [0, 2.45, -0.14], [0, -0.1, 2.45]]}, {"site": "Sn", "mean": 4.31, "tensor": [[4.3, -0.12, 0.28], [-0.03, 4.33, 0.19], [-0.38, -0.21, 4.29]]}, {"site": "O1", "mean": -2.26, "tensor": [[-3.07, 0, 0], [0, -1.76, 0.1], [0, 0.05, -1.97]]}, {"site": "O2", "mean": -2.25, "tensor": [[-3.02, 0, 0], [0, -1.78, -0.12], [0, -0.06, -1.94]]}, {"site": "O3", "mean": -2.24, "tensor": [[-1.82, -0.06, -0.03], [-0.07, -2.5, -0.61], [-0.05, -0.58, -2.41]]}, {"site": "O4", "mean": -2.27, "tensor": [[-1.85, -0.08, -0.01], [-0.07, -2.52, 0.62], [-0.01, 0.61, -2.44]]}]}, "structure": {"cell": {"a": 7.989, "b": 5.718, "c": 5.622}, "sites": [["Sr", "2a", 0, 0.218, 0], ["Ca", "2a", 0, 0.698, 0.4785], ["Sn", "4b", 0.2493, 0.7526, 0.9925], ["O", "2a", 0, 0.2821, 0.5675], ["O", "2a", 0, 0.7719, 0.8938], ["O", "4b", 0.2009, 0.9524, 0.2926], ["O", "4b", 0.2068, 0.4676, 0.2087]], "relaxed_in": "r²SCAN", "starting_structure": "a calculated one from the Open Quantum Materials Database"}, "ground_state": {"method": "r²SCAN", "program": "dft", "energy_above_hull_meV_per_atom": 10, "magnetic_order": "none"}, "run_times": {"this_property": ["HSE06 single point (20 atoms, 24 k-points): 39 s on 16 vCPUs (Intel Xeon).", "HSE06 DFPT permittivity and Born charges with their ground state (20 atoms, 24 k-points, further k-points of its own for the field's response): 3.6 min on 16 vCPUs (Intel Xeon).", "Together these used 69 vCPU-minutes."]}}